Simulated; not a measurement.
{"formula": "CoRuSi", "space_group": "Pnma", "property": "magnetic moments under pressure", "method": {"name": "r²SCAN, from cells of slightly less and more volume with the shape and atoms relaxed, at 0 K", "program": "dft", "known_error": "In our tests of r²SCAN on three strongly magnetic metals, the net moment's fall with pressure was within 12% of the measured one in two of them, but three times too small in YFe₂, and in 29 crystals whose d ln m/d ln V was 1 or more, another meta-GGA found no magnetic order in half, and typically differed by a factor of two in the rest."}, "notes": ["The remaining notes are on the crystal's structure and ground state.", "r²SCAN puts the magnetic metals Cr, Fe and Co too low in energy beside many of their compounds, so one that has been made can seem unstable, most of all where that element is among its competing phases.", "r²SCAN can give a metal moments that are too large, or that the real one lacks, and can choose the wrong order."], "caution": "The crystal's structure or ground state is in some doubt; see the notes after the results.", "values": {"log_moment_slope_with_log_volume": 1.73, "hydrostatic_bulk_modulus_GPa": 229}, "structure": {"cell": {"a": 4.887, "b": 4.13, "c": 7.112}, "sites": [["Co", "4c", -0.0006, 0.25, 0.2234], ["Ru", "4c", 0.1705, 0.25, 0.5937], ["Si", "4c", 0.1817, 0.25, 0.9324]], "relaxed_in": "r²SCAN", "starting_structure": "a calculated one from the Alexandria database"}, "ground_state": {"method": "r²SCAN", "program": "dft", "energy_above_hull_meV_per_atom": 101, "magnetic_order": "antiferromagnetic"}, "notes_on_the_results": {"notes": ["With 2% less and more volume (steps of 0.02 in ln V), and the shape and atoms relaxed, in the same magnetic order, the pressure changes by +4.78 and −4.38 GPa, which is a bulk modulus of 229 GPa. Each 1% of volume changes a by 0.23%, b by 0.48% and c by 0.29%.", "The integral of the spin density's size, which is 0.61 μB per atom, changes by −3.63% when squeezed and by +3.28% when stretched, so d ln m/d ln V is 1.73.", "The remaining notes are on the crystal's structure and ground state.", "In its magnetic order, a distortion strains the crystal by up to 0.4% and shifts atoms by up to 0.03 Å, which is averaged out in the structure that is given."]}, "run_times": {"this_property": ["r²SCAN relaxation in a fixed cell, 9 runs (48 atoms, 160 k-points, spin-polarised): from 4.8 min (2 steps) to 14 min (5 steps) on 16 vCPUs (Intel Xeon), summing to 76 min."]}}